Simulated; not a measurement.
{"formula": "C32H32N2O3", "space_group": "C2", "property": "effective masses", "method": {"name": "r²SCAN+rVV10 without spin–orbit coupling or phonons, as the bare bands' conductivity masses, averaged over each edge's carriers at 300 K", "program": "The DFT code and BoltzTraP2 26.3.1"}, "notes": ["A carrier's mass is the harmonic mean over directions.", "The distance to the next band is the least at one k-point, among the states within 0.1 eV of the edge.", "A density-of-states mass gives the effective density of states at 300 K, and can lie under the conductivity mass where a band isn't parabolic.", "Values are capped at 50 mₑ. A heavier mass is only rough, and the interpolation's noise can make it far too light.", "Coordinates of k are in the reciprocal axes of the conventional cell.", "The remaining notes are on the crystal's structure and ground state.", "In a crystal of molecules, the gap in r²SCAN+rVV10 was typically 35 to 45% narrower than by G₀W₀ in our tests."], "structure": {"cell": {"a": 18.032, "b": 5.444, "c": 12.286, "beta": 94.98}, "sites": [["C", "4c", 0.0555, 0, 0.2886], ["C", "4c", 0.0735, 0.4748, 0.6362], ["C", "4c", 0.1055, 0.3014, 0.0858], ["C", "4c", 0.1081, 0.3133, 0.9726], ["C", "4c", 0.1097, 0.6674, 0.6958], ["C", "4c", 0.1135, 0.2863, 0.5927], ["C", "4c", 0.1333, 0.0923, 0.2681], ["C", "4c", 0.1403, 0.1072, 0.146], ["C", "4c", 0.1452, 0.1323, 0.9183], ["C", "4c", 0.1771, 0.9296, 0.0897], ["C", "4c", 0.18, 0.9392, 0.9769], ["C", "4c", 0.1865, 0.6751, 0.7138], ["C", "4c", 0.1908, 0.2956, 0.6108], ["C", "4c", 0.1862, 0.7272, 0.3845], ["C", "4c", 0.1934, 0.9395, 0.3258], ["C", "4c", 0.2283, 0.487, 0.6717], ["H", "4c", 0.013, 0.1142, 0.2451], ["H", "4c", 0.0132, 0.4731, 0.6247], ["H", "4c", 0.0374, 0.9248, 0.9739], ["H", "4c", 0.0484, 0.5995, 0.0916], ["H", "4c", 0.0468, 0.0051, 0.3756], ["H", "4c", 0.0486, 0.8107, 0.2605], ["H", "4c", 0.0768, 0.8118, 0.7283], ["H", "4c", 0.0815, 0.4645, 0.9268], ["H", "4c", 0.0859, 0.136, 0.5476], ["H", "4c", 0.1388, 0.281, 0.2993], ["H", "4c", 0.137, 0.6298, 0.404], ["H", "4c", 0.147, 0.1472, 0.8304], ["H", "4c", 0.204, 0.7788, 0.1352], ["H", "4c", 0.2094, 0.7968, 0.9366], ["H", "4c", 0.2141, 0.8248, 0.7591], ["H", "4c", 0.2344, -0.0162, 0.5352], ["O", "2a", 0, 0.816, 0], ["O", "4c", 0.0694, 0.472, 0.1416], ["N", "4c", 0.2445, 0.142, 0.5766]], "relaxed_in": "r²SCAN+rVV10", "starting_structure": "a measured one from the Crystallography Open Database"}, "values": {"electron_mass_mₑ": 20, "electron_masses_by_direction_mₑ": {"along b": 12, "at 3° from a": 20, "at 3° from the normal to the ab plane": "over 50"}, "electron_density_of_states_mass_mₑ": 8.5, "effective_density_of_conduction_states_at_300_K_per_cm3": 6.3e+20, "conduction_bottom_at": "zone-boundary point k = (1, 0, 0)", "distance_to_the_next_conduction_band_eV": 0.01, "hole_mass_mₑ": 15, "hole_masses_by_direction_mₑ": {"along b": 7.4, "at 20° from c": 28, "at 20° from the normal to the bc plane": 33}, "hole_density_of_states_mass_mₑ": 7.6, "effective_density_of_valence_states_at_300_K_per_cm3": 5.2e+20, "valence_top_at": "zone-boundary point k = (1, 0, 0)", "distance_to_the_next_valence_band_eV": 0.08}, "ground_state": {"method": "r²SCAN+rVV10", "program": "dft", "energy_above_hull_meV_per_atom": 144, "magnetic_order": "none"}, "notes_on_the_results": {"notes": ["Electrons, whose edge lies at the zone-boundary point k = (1, 0, 0): 11.8 mₑ along b, 19.7 at 3° from a and 80 at 3° from the normal to the ab plane, with a harmonic mean of 20.3. Their density-of-states mass, with all bands and valleys, is 8.55 mₑ. At the edge's own wavevector, the next band lies 0.10 eV higher. Among the states within 0.1 eV of the edge, that vertical distance falls to about 0.01 eV."], "on_the_method": {"known_error": "We have no test on crystals of molecules or on bands as narrow as its electrons' and holes', whose masses depend strongly on the functional, and whose real carriers often hop as small polarons."}}, "run_times": {"this_property": ["r²SCAN+rVV10 single point with band energies, 4 runs (69 atoms, 25 k-points): from 19 s (bands at 34 k-points) to 84 s (bands at 320 k-points) on 16 vCPUs (AMD EPYC), summing to 3.9 min.", "BoltzTraP2, band interpolation and Boltzmann transport (69 atoms, 8 bands, 104 irreducible k-points): 3 s on 4 vCPUs (AMD EPYC).", "Together these used 62 vCPU-minutes."]}}